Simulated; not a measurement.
{"formula": "HoAsO4", "space_group": "I4_1/amd", "property": "point defect", "of": {"defect": "Ho vacancy"}, "method": {"name": "r²SCAN supercell at one k-point, searched from several starting structures in PBEsol, corrected for its size, and set against HSE06's band edges", "program": "VASP 6.6.1, with our DFT code for the band edges and the permittivity, and pydefect 0.10.1 for the correction", "known_error": "This sort of defect wasn't checked systematically, but donors' levels deeper than 0.1 eV were 0.4 eV from measured ones on average, and anion vacancies' 0.6 eV, and localised holes were up to 0.8 eV too deep; formation energies were 0.5 eV off for Schottky and Frenkel pairs, nearly all in halides, and a like calculation of neutral oxygen vacancies was 0.8 eV off."}, "notes": ["Charges from +3 to −3 were calculated, in a supercell of 72 atoms whose images lie 9.9 Å apart. There, at one mean-value k-point, away from Γ, VASP relaxed 58 defect structures with PBEsol, and then, with r²SCAN, the best at each charge that the defect held. A relaxation stops, often at its first step in the second functional, once it is predicted to gain under 4 meV more in the first or 8 meV in the second, and that gain is counted. One that runs out of steps may have up to 50 meV left. The size correction (after Kumagai and Oba) uses a static permittivity of 8.8 to 10.1 by axis.", "Aligned by the mean electrostatic potential, HSE06's valence-band top lies 0.82 eV below r²SCAN's, and its conduction-band bottom 0.44 eV above r²SCAN's, whose gap is 4.81 eV with the supercell's settings. The 4f electrons of Ho are held in the core, so any band edge, level or trapping that they would bring is left out. Unless it is said below, a deep level stays put while those edges move, so its depth changes by that edge's shift.", "The remaining notes are on the crystal's structure and ground state.", "Ho is calculated as trivalent, with its 4f electrons held in the core, so their moment and levels are left out. Its PAW file is pslibrary's, regenerated with an added f projector that was set by agreement with VASP.", "The gap in r²SCAN is usually too narrow, but the 4f levels that are left out, above all Pr's and Tb's, can really lie inside a wide gap, and make the real one narrower still."], "caution": "Some of these results are doubtful; see the notes after them.", "structure": {"origin_choice": 2, "cell": {"a": 7.027, "c": 6.264}, "sites": [["Ho", "4a", 0, 0.75, 0.125], ["As", "4b", 0, 0.25, 0.375], ["O", "16h", 0, 0.068, 0.1995]], "relaxed_in": "r²SCAN", "starting_structure": "a calculated one from the Materials Project"}, "values": {"host_band_gap_eV": 6.07, "stable_charges": [1, -1, -2, -3], "further_charges_may_be_stable": true, "transition_levels": [{"charges": "+1/-1", "above_valence_band_eV": 1.44, "below_conduction_band_eV": 4.63}, {"charges": "-1/-2", "above_valence_band_eV": null, "below_conduction_band_eV": null}, {"charges": "-2/-3", "above_valence_band_eV": 2.45, "below_conduction_band_eV": 3.62, "kind": "hole localised at the defect"}], "formation_energy_with_fermi_level_at_valence_band_top_eV": {"+1": 5.92, "0": 7.45, "-1": 8.8, "-2": 10.32, "-3": 12.77}, "formation_energy_with_fermi_level_in_mid_gap_eV": 3.66, "growth_for_these_energies": {"favours_the_defect": "most", "chemical_potentials_from_elements_at_0_K_eV": {"Ho": -9.99}, "in_equilibrium_with": ["O₂ gas at 1000 K and 1 bar", "solid AsO₂ from the Materials Project"]}, "opposite_growth": {"chemical_potentials_from_elements_at_0_K_eV": {"Ho": -6.24}, "in_equilibrium_with": ["elemental As", "solid Ho₂O₃ from the Materials Project"], "adds_to_formation_energy_eV": 3.75}, "unpaired_electrons_outside_4f_shells": {"+1": 0, "-1": 0, "-2": 1, "-3": 0}, "capture_of_a_carrier": {"charge_before": -2, "captures": "electron", "zero_phonon_line_eV": 3.62, "relaxation_energy_eV": 1.41, "mean_phonon_energy_meV": 60, "huang_rhys_factor": 23.6, "classical_barrier_to_nonradiative_capture_eV": 0.86, "emission_peak_if_radiative_eV": 2.21, "emission_width_at_300_K_eV": 0.76}}, "ground_state": {"method": "r²SCAN", "program": "our DFT code", "energy_above_hull_meV_per_atom": 0, "magnetic_order_without_4f_moments": "none"}, "notes_on_the_results": {"notes": ["The level (+1/−1) takes more than one electron at once, but there the charge 0 lies 0.10 eV higher, so near that a negative U isn't shown. The level (−1/−2) isn't settled, since if the localised hole comes out too deep, it comes out too near the valence band. The crossing (−1/−3) doesn't depend on that, and lies 1.99 eV above the valence-band top. At the level (−2/−3) the hole is localised on a single O (one with 1 As and 1 Ho neighbours). Its energy is taken from the orbital that it empties, in the distorted cell with that orbital filled, since r²SCAN would spread it out, and moves with the valence-band top from r²SCAN to HSE06.", "At a charge of −3, its 8 nearest O (at first 2.28 to 2.40 Å away) move by up to 0.2 Å outwards. At a charge of −1, its 8 nearest O (at first 2.28 to 2.40 Å away) move by up to 0.3 Å outwards and 0.3 Å inwards, and two O have formed a bond of 1.48 Å. At a charge of +1, one O atom nearby moves 2.2 Å, into the empty site, and then has 2 O at 1.45 to 1.48 Å. At a charge of −2 the defect has the localised hole. 78% of its orbital is on one O. The O's bond to As, of 1.65 Å, lengthens by 0.09 Å, and its bond to Ho, of 2.15 Å, lengthens by 0.22 Å.", "At a charge of −2 the defect can capture an electron from the conduction-band bottom, which frees 3.62 eV. The atoms then move, by 3.1 amu^½ Å in mass-weighted distance, and give 1.41 eV to phonons, so the emission peaks at 2.21 eV. Of that relaxation, 0.44 eV is the correction for the cell's size, mostly for the ions' polarisation beyond it. The motion and its forces are only those within the cell. By the forces that set off that motion, the phonons' mean energy is 60 meV, and so the Huang–Rhys factor is 24. That makes the band 0.69 eV wide at half its height in the cold, and 0.76 eV at 300 K. The two states' parabolas cross 0.86 eV up, which is the classical barrier to capture without light. Any error in HSE06's gap passes into these energies. Stiff modes rule the phonons' mean energy, so the Huang–Rhys factor is a lower bound. The electron is taken from its band's edge, though by this method it first traps itself in this crystal, by 0.77 eV, which would lower the zero-phonon line by as much. In our tests in GaN, this method's emission peaks were 0.15 to 0.9 eV too low.", "At a charge of +3 at least one starting structure didn't settle, or rearranged the whole cell, and is left out. At a charge of −1 or above, the vacancy's holes can bond the anions around it in many ways. So further starting structures brought those anions together, or moved one towards the empty site. The most promising new structures, if any, were also relaxed in r²SCAN, and count where it finds them clearly lower. A still lower one isn't ruled out.", "These further numbers aren't settled. A state at a charge of +2 isn't counted, since this method can't put a further, loosely held hole on the same footing as the trapped first one. If it is counted, then by r²SCAN's own states, at +3, +2, +1, 0, −1, −2 and −3, without the trapped one, (+2/+1) lies 0.89 eV above the valence-band top.", "With the Fermi level at the valence-band top, As on Ho's site and a distant vacancy of As together cost 3.3 eV less, so there this vacancy may turn into such a pair. By this method a hole also traps itself in the perfect crystal, by 0.62 eV, so no more than the rest of its depth binds it to the defect.", "These numbers aren't settled, and are only for information. Counted from the valence-band top, the runs put the level (−1/−2) at 1.52 eV.", "O₂ is taken as no richer than at 1000 K and 1 bar, and all else is at 0 K. With the Fermi level less than 1.82 eV below the conduction-band bottom its energy is below zero, so it would form until it had pushed the Fermi level back.", "The size correction reaches 2.5 eV, so the energy at a charge of −3 is less sure. The charge −2 may not be stable, since its hole moves with a band edge that may lie far beyond HSE06's. Only the nearest neighbours are listed, so longer bonds may be left out. HSE06 often makes so wide a gap too narrow, by a few tenths of an eV or, in the widest, by over 2 eV, so levels may lie further from one edge or both than is given, and one just inside the true gap may be missed. The edges' error also passes into the formation energies of charged states, and of those with a shallow or localised carrier.", "The remaining notes are on the crystal's structure and ground state.", "Only estimates put some other structures of this formula higher, so one may still be lower. They rest partly on a stored DFT result in our DFT code's r²SCAN+rVV10, shifted by a fit to the scale of our DFT code's r²SCAN, and partly on a structure that a learned potential relaxed, and DFT didn't."]}, "run_times": {"this_property": ["Our DFT code, r²SCAN single point (12 atoms, 4×4×4 k-mesh): 6 s on 4 vCPUs (AMD EPYC).", "Our DFT code, HSE06 single point with band energies (12 atoms, 32 k-points, bands at 2 k-points): 26 s on 16 vCPUs (AMD EPYC).", "Our DFT code, r²SCAN single point with band energies (12 atoms, 5×5×5 k-mesh, bands at 4 k-points): 6 s on 4 vCPUs (AMD EPYC).", "Our DFT code, r²SCAN DFPT Γ-point phonons, permittivity and Born charges with their ground state (12 atoms, 4×4×4 k-mesh, 4×4×4 k-mesh for the field's response in a reduced basis, 8×8×8 k-mesh for the sum of the electric susceptibility): 3.0 min on 16 vCPUs (AMD EPYC).", "pydefect, finite-size charge corrections, 73 runs: 2 to 4 s each on 4 vCPUs, summing to 3.0 min.", "Its runs, timed or not, include those on the perfect crystal, and any on an element, but not those behind its hull of competing phases."]}}